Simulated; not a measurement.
{"material": "amorphous Si₇₀Al₂₄B₆ oxynitride with 68% N", "nominal_atomic_percent": {"Al": 10.08, "B": 2.52, "N": 39.44, "O": 18.56, "Si": 29.4}, "how_its_cells_were_made": "The learned potential PET-MAD-S 1.6 cooled 6 melts of about 100 atoms (starting temperature 3900 to 4200 K) at 110 to 120 K/ps, with its pressure corrected to DFT's, to 45% of their starting temperature, and then to 300 K in a few ps. VASP, in r²SCAN+rVV10 without spin, then relaxed each glass's atoms and volume at 0 K. Springs kept the hot anions from pairing. So fast a quench leaves more disorder than a real glass has, and the composition may really crystallise or unmix.", "cell": "Number 5 of 6. One cell's values scatter about the glass's.", "atoms_in_the_cell": {"Al": 10, "B": 3, "N": 39, "O": 19, "Si": 29}, "structure": {"method": "A learned potential's quench, last relaxed in r²SCAN+rVV10 by our DFT code.", "cubic_cell_side_angstrom": 10.382, "positions_angstrom": {"Al": [[2.82, 5.25, 3.42], [0.84, 8.98, 3.28], [4.29, 2.67, 6.27], [5.73, 8.2, 4.44], [6.18, 9.35, 9.34], [1.24, 2.12, 6.43], [6.71, 4.02, 5.48], [1.53, 6.08, 8.69], [8.7, 9.55, 4.85], [7.31, 4.89, 0.63]], "B": [[7.32, 7.87, 1.1], [5.8, 7.55, 7.24], [4.54, 2.92, 3.73]], "N": [[2.87, 6.91, 7.61], [8.96, 3.03, 3.36], [5.29, 7.75, 8.7], [7.09, 6.53, 1.54], [5.12, 7.53, 6.05], [0.22, 2.82, 7.71], [6.66, 5.23, 9.35], [5.23, 10.0, 4.31], [2.87, 8.78, 5.65], [7.86, 0.73, 4.84], [2.13, 0.14, 4.25], [0.11, 1.74, 10.29], [2.59, 1.89, 8.77], [7.64, 0.76, 10.36], [5.49, 2.48, 8.98], [8.21, 3.32, 0.76], [3.09, 5.62, 1.66], [1.31, 2.51, 2.62], [1.1, 4.72, 4.17], [5.58, 2.53, 4.73], [7.69, 8.05, 9.97], [1.43, 4.44, 9.68], [2.6, 3.35, 6.11], [4.01, 4.48, 9.2], [5.28, 10.24, 0.36], [1.32, 7.46, 2.42], [8.17, 2.37, 8.6], [7.11, 5.5, 4.41], [6.74, 1.41, 2.51], [3.39, 3.08, 0.73], [0.09, 0.06, 2.44], [2.39, 0.52, 1.04], [2.48, 7.02, 10.02], [0.12, 1.68, 5.02], [10.23, 7.2, 8.49], [8.28, 3.24, 5.99], [0.01, 8.99, 4.99], [3.26, 9.55, 9.06], [3.9, 0.84, 6.53]], "O": [[7.14, 7.19, 7.43], [6.5, 0.06, 8.04], [9.72, 6.99, 0.72], [1.42, 0.23, 7.04], [7.19, 9.05, 1.82], [0.88, 5.44, 6.91], [3.93, 1.91, 3.03], [6.45, 4.24, 2.22], [9.22, 6.55, 5.87], [3.58, 8.53, 1.37], [0.02, 9.39, 10.29], [2.91, 6.02, 5.15], [4.2, 4.21, 3.73], [5.17, 6.94, 3.32], [5.53, 4.09, 6.89], [7.57, 8.18, 4.64], [9.28, 6.88, 3.31], [8.91, 4.91, 7.93], [10.36, 4.89, 1.9]], "Si": [[7.63, 2.91, 2.28], [3.88, 2.74, 9.54], [5.54, 4.21, 8.59], [6.68, 0.21, 1.28], [3.62, 9.87, 0.42], [9.01, 3.32, 7.51], [8.32, 6.65, 4.59], [10.32, 6.49, 2.13], [8.8, 2.06, 10.18], [3.44, 7.28, 6.12], [1.07, 2.82, 9.19], [3.72, 10.23, 5.1], [2.92, 0.43, 7.92], [6.3, 0.98, 4.16], [0.2, 3.78, 3.07], [1.8, 4.77, 5.7], [2.76, 2.03, 1.85], [6.81, 6.85, 9.01], [2.62, 7.21, 1.3], [9.62, 8.0, 9.85], [6.29, 5.83, 2.92], [3.46, 7.81, 8.87], [6.83, 1.4, 8.88], [1.38, 9.64, 5.65], [2.92, 4.71, 0.2], [9.76, 6.12, 7.3], [8.89, 2.14, 4.87], [0.61, 0.32, 0.79], [0.87, 1.16, 3.57]]}}, "density": {"method": "The volume that VASP's r²SCAN+rVV10 gave after the learned potential's quench.", "known_error": "It was 4% from the measured density (root mean square) in 45 oxide glasses and dense films.", "g_per_cm3": 2.92}, "thermal_conductivity": {"method": "Calculated by the harmonic theory of Allen and Feldman, in r²SCAN+rVV10 without spin, by our plane-wave PAW DFT code. That relaxed the cell's atoms again at its volume, to 0.003 eV/Å, and found its force constants by perturbation theory, at 500 eV and Γ. They were interpolated to 4×4×4 wavevectors, with the long-ranged forces of the Born charges. A mode's diffusivity sums its couplings to the others by the heat flux, and we gave that sum's delta function a Gaussian's standard deviation of 1.7 meV, which is four spacings of the lower half of the modes. The modes have Bose–Einstein statistics, and the structure is frozen at every temperature. Anharmonicity, the long free paths of sound waves, any electrons' heat and a film's interfaces are left out.", "known_error": "It usually reads low, and it failed its check on films. For about 55 bulk oxide glasses at room temperature, it gave a median 0.8 of the measured value, and 0.65 to 1.1 for eight in ten. About a quarter of those were measured as diffusivities, which we multiplied by our own heat capacities. For 19 oxide and nitride films the median was 0.8 too, but that range was 0.5 to 1.6, and it predicted the changes between one laboratory's films no better than assuming none. In–Zn and In–Ga–Zn oxides read 0.45 to 0.75, and no oxide of Hf or Zr could be checked. Other temperatures are nearly unchecked, and the cold values can be much lower still, as Si₃N₄'s was at 100 K.", "cautions": ["Some of these results are doubtful; see the notes after them."], "at_300_k_w_per_m_k": 1.29, "along_x_y_and_z_at_300_k_w_per_m_k": [1.19, 1.36, 1.32], "by_temperature_w_per_m_k": {"100 K": 0.487, "150 K": 0.777, "200 K": 1.0, "250 K": 1.17, "300 K": 1.29, "400 K": 1.46, "500 K": 1.56, "600 K": 1.63}, "notes_on_the_results": {"cautions": ["In this cell, halving or doubling the Gaussian changes the value at 100 K by 13%."]}}, "dielectric_response": {"method": "Perturbation theory in r²SCAN+rVV10 by our DFT code, on a shifted 2×2×2 mesh, with the ions' part from the harmonic modes at Γ. One soft mode can dominate that part in a cell.", "known_error": "These weren't themselves checked against measurements. In 356 oxide cells both constants were a median 2% above those of a method in VASP, whose static constant erred by about 25% against measured oxides. That one was 1.6 to 1.8 times too high for five of nine films with much La or Zr, and only 0.4 to 0.6 of the four highest measured constants, those of Nb₂O₅, SrTa₂O₆, LaLuO₃ and a bismuth borate.", "electronic_dielectric_constant": 3.56, "static_dielectric_constant": 7.93, "mean_born_charges_e": {"Al": 2.79, "B": 2.05, "N": -2.32, "O": -1.98, "Si": 3.25}}, "run_times": ["r²SCAN+rVV10 relaxation, perturbation theory with a field and Allen–Feldman sums in our DFT code (100 atoms): 420 s on 16 vCPUs (AMD EPYC)."]}